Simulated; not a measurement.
{"formula": "CeEuF6", "space_group": "Amm2", "property": "band gap", "method": {"name": "HSE06, without phonons or spin–orbit coupling", "program": "dft", "known_error": "We have no test on trivalent europium, whose empty 4f level may set the gap, and in our tests on three chalcogenides of divalent europium, whose gaps start from 4f levels, HSE06 was 1 to 1.5 eV narrower than the measured gap."}, "notes": ["The least direct gap is taken within one spin.", "HSE06's band edges were sought on its k-mesh, at points where the ground state's bands lie at or near their edges, and where its own levels pointed to a narrower gap. So a place that symmetry doesn't fix is usually taken from those bands, and is only rough.", "HSE06 with spin–orbit coupling isn't set up here for magnets.", "Spin–orbit coupling, which is left out, splits a partly filled f shell, and may change this gap markedly.", "Coordinates of k are in the reciprocal axes of the conventional cell.", "The remaining notes are on the crystal's structure and ground state.", "r²SCAN leaves the 4f electron of trivalent Ce at the Fermi level, which can make an insulator a metal. A partly filled 4f shell has several states in r²SCAN, and a calculation can end in one that is up to 0.1 eV per atom above the lowest. r²SCAN can make the volume of a compound of divalent Eu 5% too small. It also binds trivalent Eu too weakly, by about 0.6 eV for each Eu atom beyond its usual error, in our test against measurement.", "r²SCAN can give a metal moments that are too large, or that the real one lacks, and can choose the wrong order."], "caution": "The crystal's structure or ground state is in some doubt; see the notes after the results.", "structure": {"cell": {"a": 7.175, "b": 3.806, "c": 7.773}, "sites": [["Ce", "2a", 0, 0, 0], ["Eu", "2b", 0.5, 0, 0.4635], ["F", "2a", 0, 0, 0.6927], ["F", "2b", 0.5, 0, 0.7698], ["F", "4c", 0.1734, 0, 0.3897], ["F", "4c", 0.3148, 0, 0.0701]], "relaxed_in": "r²SCAN", "starting_structure": "a calculated one, made by putting other elements into a structure from the Materials Project or the Crystallography Open Database and relaxing it with the learned potential PET-OMat"}, "values": {"band_gap_eV": 0.19, "gap_type": "indirect, but nearly direct", "valence_top_at": "Γ", "conduction_bottom_at": "near k = (0.5, 0.29, 0.05)", "least_direct_gap_eV": 0.21, "least_direct_gap_at": "zone-boundary point k = (0.5, 0, 0)", "band_gap_with_spin_orbit_eV": null}, "ground_state": {"method": "r²SCAN", "program": "dft", "energy_above_hull_meV_per_atom": 0, "band_gap_eV": 0.0, "magnetic_order": "ferromagnetic", "kind_of_order_is_decided_in_this_method": false}, "notes_on_the_results": {"notes": ["Both edges belong to the majority spin.", "The remaining notes are on the crystal's structure and ground state.", "Its Eu has a moment of about 6 μB, which marks it as trivalent, or nearly so. The real trivalent ion has no moment in its ground state, since its orbital moment, which is left out here, cancels its spin. r²SCAN also puts its one empty majority-spin 4f level at or just above the Fermi level, which closes any real gap or makes it far too narrow.", "The magnetic order is undecided, since the lowest states are too close to rank with confidence.", "A distortion to a lower symmetry shifts atoms by up to 0.01 Å, which is averaged out in the structure that is given.", "r²SCAN puts europium's filled 4f states too high, which often closes a gap, and then makes its magnetic order unreliable. In that functional the crystal's electrons nearly fill whole bands, so the real one may well be a semiconductor."]}, "run_times": {"this_property": ["HSE06 single point with band energies, 3 runs (8 atoms, 168 k-points, spin-polarised): from 23 min (bands at 7 k-points) to 42 min (bands at 8 k-points) on 16 vCPUs, summing to 1.8 h.", "PBEsol+U single point, 2 runs (8 atoms, 24 k-points, spin-polarised): 30 s to 2.0 min each on 4 vCPUs (Intel Xeon).", "PBEsol+U search for the lowest filling of the orbitals (8 atoms, 24 k-points, spin-polarised, light settings): 4.8 min on 4 vCPUs (Intel Xeon).", "Together these used 29 vCPU-hours."]}}